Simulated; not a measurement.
{"material": "amorphous In₆₄Sn₂₄Ga₁₂ oxide", "nominal_atomic_percent": {"Ga": 4.58, "In": 24.43, "O": 61.83, "Sn": 9.16}, "how_its_cells_were_made": "The learned potential PET-MAD-S 1.6 cooled 6 melts of about 101 atoms (starting temperature 3200 to 3900 K) at 71 to 230 K/ps, with its pressure corrected to DFT's, to 45% of their starting temperature, and then to 300 K in a few ps. VASP, in r²SCAN+rVV10 without spin, then relaxed each glass's atoms and volume at 0 K. Springs kept the hot anions from pairing. So fast a quench leaves more disorder than a real glass has, and the composition may really crystallise or unmix.", "cells": 6, "density": {"method": "The volume that VASP's r²SCAN+rVV10 gave after the learned potential's quench.", "known_error": "It was 4% from the measured density (root mean square) in 45 oxide glasses and dense films.", "g_per_cm3": 6.66}, "thermal_conductivity": {"method": "Calculated by the harmonic theory of Allen and Feldman, in r²SCAN+rVV10 without spin, by our plane-wave PAW DFT code. That relaxed each cell's atoms again at its volume, to 0.003 eV/Å, and found its force constants by perturbation theory, at 500 eV and Γ. They were interpolated to 4×4×4 wavevectors, with the long-ranged forces of the Born charges. A mode's diffusivity sums its couplings to the others by the heat flux, and we gave that sum's delta function a Gaussian's standard deviation of 0.98 to 1.1 meV, which is four spacings of the lower half of the modes. The modes have Bose–Einstein statistics, and the structure is frozen at every temperature. Anharmonicity, the long free paths of sound waves, any electrons' heat and a film's interfaces are left out.", "known_error": "It usually reads low, and it failed its check on films. For about 55 bulk oxide glasses at room temperature, it gave a median 0.8 of the measured value, and 0.65 to 1.1 for eight in ten. About a quarter of those were measured as diffusivities, which we multiplied by our own heat capacities. For 19 oxide and nitride films the median was 0.8 too, but that range was 0.5 to 1.6, and it predicted the changes between one laboratory's films no better than assuming none. In–Zn and In–Ga–Zn oxides read 0.45 to 0.75, and no oxide of Hf or Zr could be checked. Other temperatures are nearly unchecked, and the cold values can be much lower still, as Si₃N₄'s was at 100 K.", "numerical_tests": "In tests on three to fourteen oxide cells each, other k-points, a higher cutoff or HSE06 moved the value at 300 K by under 2%. Twice the atoms moved Al₂O₃'s by 2%, and SiO₂'s by −1 ± 8%. VASP's force constants, with our own sum, agreed within 3% in two cells.", "cautions": ["Some of these results are doubtful; see the notes after them."], "at_300_k_w_per_m_k": 0.787, "its_standard_error_over_the_cells": 0.01, "by_cell_at_300_k_w_per_m_k": {"1": 0.754, "2": 0.811, "3": 0.778, "4": 0.766, "5": 0.799, "6": 0.813}, "thermal_diffusivity_at_300_k_mm2_per_s": 0.317, "by_temperature_w_per_m_k": {"100 K": 0.444, "150 K": 0.581, "200 K": 0.676, "250 K": 0.741, "300 K": 0.787, "400 K": 0.842, "500 K": 0.872, "600 K": 0.889}, "notes_on_the_results": {"cautions": ["In cell 6, some interpolated modes away from Γ are imaginary, and are left out."]}}, "minimum_thermal_conductivity": {"method": "Cahill and Pohl's formula, for comparison, with the speeds of sound from Voigt's averages of VASP's r²SCAN+rVV10 elastic constants. For those a learned potential proposed how the ions follow a strain.", "known_error": "For about 75 oxides and nitrides, the value at 300 K was a median 1.0 times the measured one, and 0.7 to 1.6 for eight in ten. Such cells' Young's moduli average about a fifth under the measured ones, so the speeds are probably a tenth low.", "longitudinal_and_transverse_speeds_km_per_s": [5.01, 2.54], "at_300_k_w_per_m_k": 0.91, "at_high_temperature_w_per_m_k": 1.0}, "thermodynamics": {"method": "Our harmonic sums over the same r²SCAN+rVV10 modes of our DFT code, at constant volume.", "known_error": "They weren't checked against measurements. They leave out anharmonicity, expansion, the glass transition and the configurational entropy.", "heat_capacity_j_per_g_k": {"100 K": 0.165, "150 K": 0.241, "200 K": 0.299, "250 K": 0.342, "300 K": 0.373, "400 K": 0.412, "500 K": 0.433, "600 K": 0.446}, "vibrational_entropy_at_300_k_j_per_k_and_mole_of_atoms": 21.4, "zero_point_energy_mev_per_atom": 63.6}, "vibrations": {"method": "Our sums over the same harmonic r²SCAN+rVV10 modes and Allen–Feldman diffusivities of our DFT code, with the cells pooled. A participation ratio is 1 where all atoms share a mode's energy equally.", "known_error": "They weren't checked against measurements. In four cells of various glasses, VASP's wavenumbers agreed within about 5 cm⁻¹ (root mean square). So small a cell describes the lowest band poorly, and overstates a localised mode's participation ratio.", "columns": ["per cent of the modes", "their mean diffusivity in mm²/s", "per cent of the conductivity at 300 K", "their mean participation ratio at Γ", "per cent of the infrared intensity at Γ, by the Born charges of every cell"], "by_wavenumber_per_cm": {"0 to 50": [1.8, 0.867, 6.3, 0.19, 0.3], "50 to 100": [9.0, 0.488, 17.6, 0.27, 1.3], "100 to 150": [11.5, 0.427, 19.3, 0.31, 2.3], "150 to 200": [10.1, 0.375, 14.4, 0.37, 5.1], "200 to 250": [9.0, 0.267, 8.9, 0.37, 6.2], "250 to 300": [7.4, 0.212, 5.5, 0.37, 7.7], "300 to 350": [6.5, 0.209, 4.5, 0.29, 9.1], "350 to 400": [5.8, 0.225, 4.1, 0.25, 12.3], "400 to 450": [6.2, 0.24, 4.3, 0.25, 15.4], "450 to 500": [6.6, 0.258, 4.6, 0.26, 13.1], "500 to 550": [6.3, 0.256, 3.9, 0.27, 9.5], "550 to 600": [6.1, 0.233, 3.2, 0.24, 6.3], "600 to 650": [5.3, 0.192, 2.1, 0.2, 4.6], "650 to 700": [4.6, 0.13, 1.1, 0.15, 3.7], "700 to 750": [2.7, 0.058, 0.3, 0.06, 2.1], "750 to 800": [0.9, 0.015, 0.0, 0.03, 0.6], "800 to 850": [0.3, 0.007, 0.0, 0.02, 0.3], "850 to 900": [0.1, 0.015, 0.0, 0.01, 0.1]}}, "dielectric_response": {"method": "Perturbation theory in r²SCAN+rVV10 by our DFT code, on a shifted 2×2×2 mesh, with the ions' part from the harmonic modes at Γ. One soft mode can dominate that part in a cell, so these are medians over every cell.", "known_error": "These weren't themselves checked against measurements. In 356 oxide cells both constants were a median 2% above those of a method in VASP, whose static constant erred by about 25% against measured oxides. That one was 1.6 to 1.8 times too high for five of nine films with much La or Zr, and only 0.4 to 0.6 of the four highest measured constants, those of Nb₂O₅, SrTa₂O₆, LaLuO₃ and a bismuth borate.", "electronic_dielectric_constant": 4.37, "static_dielectric_constant": 15.9, "mean_born_charges_e": {"Ga": 2.94, "In": 3.3, "O": -2.11, "Sn": 4.01}}, "notes_on_the_results": {"remarks": ["1 of the 6 melts showed Bragg peaks at first, and ended amorphous only when cooled again, faster."]}, "run_times": ["r²SCAN+rVV10 relaxation, perturbation theory with a field and Allen–Feldman sums in our DFT code, 6 runs (97 to 102 atoms): 615 to 779 s each on 16 vCPUs (AMD EPYC)."]}